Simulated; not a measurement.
{"material": "KTaO₃/KTa₀.₇₅Nb₀.₂₅O₃ on K₀.₅Na₀.₅Ta₀.₅Nb₀.₅O₃(001)", "family": "junctions of perovskite oxides", "design": {"substrate": "K0.5Na0.5Ta0.5Nb0.5O3", "face": "001", "first": "KTaO3", "second": "KTa0.75Nb0.25O3"}, "junction": "KTaO₃/KTa₀.₇₅Nb₀.₂₅O₃ on K₀.₅Na₀.₅Ta₀.₅Nb₀.₅O₃(001)", "structure": "perovskite", "substrate": "K₀.₅Na₀.₅Ta₀.₅Nb₀.₅O₃", "face": "(001)", "method": {"program": "dft", "version": "0.2.0 for most permittivities and relaxations of superlattices", "settings": "PAW at 520 eV. Each layer is relaxed in r²SCAN as a strained bulk crystal. Its band edges are those of a dielectric-dependent hybrid, which is PBE0 with its share of exact exchange set once to the inverse of the layer's electronic permittivity in r²SCAN. r²SCAN adds the shifts from a finer k-mesh and from spin–orbit coupling. The potentials at the atoms of an r²SCAN superlattice line up the two layers, whose middles are held while the interfaces relax, and the barriers are the mean of its two interfaces'."}, "check_against_measurements": {"summary": "The barrier for holes was compared with five measured junctions (Schafranek et al., 2011; Treske et al., 2015; Baniecki et al., 2017; Kim et al., 2019; Hoffmann et al., 2026), which are too few for a verdict. Two of the five are photoemission values that their authors think 0.3 and 0.4 eV too small, and two more junctions were left out since laboratories disagree. Its mean error was 0.58 eV in a value, more than the measured values' mean size of 0.34 eV, and 0.43 eV in a change between two junctions, which beats predicting no change (0.73 eV) only through one of the five. Two barriers calculated as 1.1 eV were measured as 0.16 and 0.30 eV, and one calculated as −0.54 eV as 0.15 eV. HSE06, which hadn't been chosen beforehand, did better on the same five, with 0.37 eV in a value and 0.16 eV in a change. The barrier for electrons did worse than predicting no change, with a mean error of 1.2 eV on six junctions, whose values were derived from valence offsets and gaps, or from tunnelling fits that their authors call underestimates (Kim et al., 2017 and 2019; Cho et al., 2021). Alloys and the gaps are unchecked.", "properties": {"barrier for holes": {"bar": "missed, with too few cases, an error in a change of 0.43 eV, against a bar of 0.35 and 0.73 for predicting no change, and an error in a value of 0.58 eV, against a bar of 0.17", "least_change_taken_as_resolved": "0.75 eV"}}, "failed": {"barrier for electrons": "an error in a change of 0.83 eV, against a bar of 0.13 and 0.27 for predicting no change"}}, "warnings": "An alloy is one small ordered cell, the interfaces are undoped, and the atoms don't vibrate. Whether a layer could be grown, or would relax its strain, separate or take another structure, is untested. Each bulk layer keeps a centre of inversion, so a ferroelectric is calculated unpolarised. The superlattice's free planes can polarise. In five junctions with a titanate, barring their moves in the plane changed the r²SCAN line-up by up to 0.05 eV. Relaxed in the DFT code's r²SCAN, eleven alloys' lattice constants lay from 0.1% below to 0.8% above the interpolated ones, so an alloy's strains can be out by that much. Two B cations in equal amounts are in rock-salt order, whose gap may be far from a random alloy's. The layers share an AO plane at one interface and a BO₂ plane at the other, and the barriers are the mean of the two. Those planes leave no charge even where the cations' valences differ, so any electron gas is left out.", "definitions": "The barrier for electrons is the second layer's conduction edge less the first's, and that for holes is the first's valence edge less the second's. Of the four methods, the last is the result, and the only one that the check against measurements speaks of. The substrate only sets the lattice in the plane. Strain is positive under tension, against a lattice that in an alloy is interpolated linearly between calculated ones.", "barriers_from_the_first_layer_into_the_second_eV": {"r²SCAN": {"electrons": -0.302, "holes": -0.008}, "HSE06": {"electrons": -0.335, "holes": -0.007}, "dielectric-dependent hybrid": {"electrons": -0.351, "holes": -0.054}, "that hybrid with spin–orbit coupling": {"electrons": -0.256, "holes": -0.055}}, "calculated_alignment": "between straddling and staggered, as one barrier is under 0.1 eV", "layers": [{"material": "KTaO₃", "is_an_ordered_model_of_an_alloy": false, "strains_along_the_cell_vectors_in_the_plane_percent": [-1.31, -1.31], "principal_strains_in_the_plane_percent": [-1.31, -1.31], "strain_along_the_growth_percent": 0.48, "mean_bonds_A": {"Ta–O": 1.981}, "mean_B_O_B_angles_degrees": {"in the plane": 179.9, "across the plane": 180.0}, "electronic_permittivity_r2scan": 4.88, "share_of_exact_exchange": 0.205, "orbitals_of_the_edges_r2scan": {"valence": {"O 2p": 1.0}, "conduction": {"Ta 5d": 1.0}}, "gap_eV": {"r²SCAN": 2.661, "HSE06": 3.619, "dielectric-dependent hybrid": 3.969, "that hybrid with spin–orbit coupling": 3.823}, "structure_before_relaxing_A": {"symbols": ["O", "O", "O", "O", "O", "O", "O", "O", "O", "O", "O", "O", "Ta", "Ta", "Ta", "Ta", "K", "K", "K", "K"], "cell": [[5.569, 0.0, 0.0], [0.0, 5.569, 0.0], [0.0, 0.0, 8.043454]], "positions": [[1.253025, 1.531475, -0.201097], [4.037525, 1.253025, 0.201097], [1.531475, 4.315975, -0.201097], [4.315975, 4.037525, 0.201097], [0.278436, 0.0, 2.010864], [2.506064, 2.7845, 2.010864], [1.253025, 1.531475, 4.222824], [4.037525, 1.253025, 3.82063], [1.531475, 4.315975, 4.222824], [4.315975, 4.037525, 3.82063], [-0.278436, 0.0, 6.032591], [3.062936, 2.7845, 6.032591], [0.0, 0.0, 0.0], [2.7845, 2.7845, 0.0], [0.0, 0.0, 4.021727], [2.7845, 2.7845, 4.021727], [2.7845, 0.0, 2.010864], [0.0, 2.7845, 2.010864], [2.7845, 0.0, 6.032591], [0.0, 2.7845, 6.032591]]}, "structure_after_relaxing_A": {"symbols": ["O", "O", "O", "O", "O", "O", "O", "O", "O", "O", "O", "O", "Ta", "Ta", "Ta", "Ta", "K", "K", "K", "K"], "cell": [[5.569, 0.0, 0.0], [0.0, 5.569, 0.0], [0.0, 0.0, 8.018701]], "positions": [[1.391188, 1.393301, 8.018089], [4.175688, 1.391199, 0.000611], [1.393312, 4.177801, 8.018089], [4.177812, 4.175699, 0.000611], [0.00069, 0.000168, 2.004675], [2.78381, 2.784668, 2.004675], [1.391188, 1.393301, 4.009962], [4.175688, 1.391199, 4.008739], [1.393312, 4.177801, 4.009962], [4.177812, 4.175699, 4.008739], [5.56831, -0.000168, 6.014025], [2.78519, 2.784332, 6.014025], [0.0, -0.0, 0.0], [2.7845, 2.7845, 0.0], [0.0, -0.0, 4.00935], [2.7845, 2.7845, 4.00935], [2.784469, -3.1e-05, 2.004675], [3.1e-05, 2.784469, 2.004675], [2.784531, 3.1e-05, 6.014025], [-3.1e-05, 2.784531, 6.014025]]}}, {"material": "KTa₀.₇₅Nb₀.₂₅O₃", "is_an_ordered_model_of_an_alloy": true, "strains_along_the_cell_vectors_in_the_plane_percent": [-1.35, -1.35], "principal_strains_in_the_plane_percent": [-1.35, -1.35], "strain_along_the_growth_percent": 0.51, "mean_bonds_A": {"Ta–O": 1.981, "Nb–O": 1.982}, "mean_B_O_B_angles_degrees": {"in the plane": 180.0, "across the plane": 180.0}, "electronic_permittivity_r2scan": 5.06, "share_of_exact_exchange": 0.197, "orbitals_of_the_edges_r2scan": {"valence": {"O 2p": 1.0}, "conduction": {"Ta 5d": 0.444, "Nb 4d": 0.551}}, "gap_eV": {"r²SCAN": 2.352, "HSE06": 3.276, "dielectric-dependent hybrid": 3.565, "that hybrid with spin–orbit coupling": 3.512}, "structure_before_relaxing_A": {"symbols": ["O", "O", "O", "O", "O", "O", "O", "O", "O", "O", "O", "O", "Ta", "Ta", "Ta", "Nb", "K", "K", "K", "K"], "cell": [[5.569, 0.0, 0.0], [0.0, 5.569, 0.0], [0.0, 0.0, 8.048189]], "positions": [[1.253025, 1.531475, -0.201211], [4.037525, 1.253025, 0.201211], [1.531475, 4.315975, -0.201211], [4.315975, 4.037525, 0.201211], [0.278442, 0.0, 2.012047], [2.506058, 2.7845, 2.012047], [1.253025, 1.531475, 4.225305], [4.037525, 1.253025, 3.822884], [1.531475, 4.315975, 4.225305], [4.315975, 4.037525, 3.822884], [-0.278442, 0.0, 6.036142], [3.062942, 2.7845, 6.036142], [0.0, 0.0, 0.0], [2.7845, 2.7845, 0.0], [0.0, 0.0, 4.024094], [2.7845, 2.7845, 4.024094], [2.7845, 0.0, 2.012047], [0.0, 2.7845, 2.012047], [2.7845, 0.0, 6.036142], [0.0, 2.7845, 6.036142]]}, "structure_after_relaxing_A": {"symbols": ["O", "O", "O", "O", "O", "O", "O", "O", "O", "O", "O", "O", "Ta", "Ta", "Ta", "Nb", "K", "K", "K", "K"], "cell": [[5.569, 0.0, 0.0], [0.0, 5.569, 0.0], [8e-06, 3.6e-05, 8.023937]], "positions": [[1.391781, 1.392003, 8.023914], [4.177036, 1.391774, 3.6e-05], [1.391972, 4.177262, 8.023901], [4.177227, 4.177033, 2.4e-05], [4.9e-05, 4e-06, 2.006978], [2.784476, 2.784504, 2.003165], [1.392024, 1.392119, 4.011998], [4.176904, 1.392037, 4.01194], [1.392104, 4.176999, 4.011998], [4.176984, 4.176917, 4.011939], [5.568959, 3.2e-05, 6.01696], [2.784532, 2.784532, 6.020773], [0.0, -0.0, -0.0], [2.7845, 2.7845, -0.0], [4e-06, 1.8e-05, 4.011969], [2.784504, 2.784518, 4.011969], [2.784513, 6e-06, 2.008736], [1e-05, 2.784521, 2.008734], [2.784495, 3e-05, 6.015201], [-2e-06, 2.784515, 6.015203]]}}], "superlattice": {"thicknesses_A": {"KTa₀.₇₅Nb₀.₂₅O₃": 22.1, "KTaO₃": 26.1}, "atoms_held": [1, 3, 6, 8, 11, 14, 17, 20, 23, 26, 29, 31, 34, 36, 39, 42, 45, 48, 51, 53, 56, 59, 63, 66, 70, 73, 76, 79, 82, 85, 89, 92, 95, 98, 102, 105, 108, 111, 115, 118], "structure_before_relaxing_A": {"symbols": ["O", "O", "O", "O", "O", "O", "O", "O", "O", "O", "O", "O", "O", "O", "O", "O", "O", "O", "O", "O", "O", "O", "O", "O", "O", "O", "O", "O", "O", "O", "O", "O", "O", "Ta", "Ta", "Ta", "Ta", "Ta", "Ta", "Ta", "Ta", "Nb", "Nb", "Nb", "K", "K", "K", "K", "K", "K", "K", "K", "K", "K", "K", "O", "O", "O", "O", "O", "O", "O", "O", "O", "O", "O", "O", "O", "O", "O", "O", "O", "O", "O", "O", "O", "O", "O", "O", "O", "O", "O", "O", "O", "O", "O", "O", "O", "O", "O", "O", "O", "O", "O", "Ta", "Ta", "Ta", "Ta", "Ta", "Ta", "Ta", "Ta", "Ta", "Ta", "Ta", "Ta", "Ta", "K", "K", "K", "K", "K", "K", "K", "K", "K", "K", "K", "K", "K"], "cell": [[5.569, 0.0, 0.0], [0.0, 5.569, 0.0], [2.2e-05, 9.9e-05, 48.126605]], "positions": [[1.391795, 1.392066, 48.126582], [1.391781, 1.392003, 8.023914], [1.391789, 1.392039, 16.047851], [4.177044, 1.39181, 8.023973], [4.177052, 1.391846, 16.04791], [1.391986, 4.177325, 48.126569], [1.391972, 4.177262, 8.023901], [1.39198, 4.177298, 16.047838], [4.177235, 4.177069, 8.023961], [4.177243, 4.177105, 16.047898], [4.9e-05, 4e-06, 2.006978], [5.7e-05, 4e-05, 10.030915], [6.5e-05, 7.6e-05, 18.054852], [2.784476, 2.784504, 2.003165], [2.784484, 2.78454, 10.027102], [2.784492, 2.784576, 18.051039], [1.392024, 1.392119, 4.011998], [1.392032, 1.392155, 12.035935], [1.39204, 1.392191, 20.059872], [4.176904, 1.392037, 4.01194], [4.176912, 1.392073, 12.035877], [4.17692, 1.392109, 20.059814], [1.392104, 4.176999, 4.011998], [1.392112, 4.177035, 12.035935], [1.39212, 4.177071, 20.059872], [4.176984, 4.176917, 4.011939], [4.176992, 4.176953, 12.035876], [4.177, 4.176989, 20.059813], [5.568959, 3.2e-05, 6.01696], [5.568967, 6.8e-05, 14.040897], [2.784532, 2.784532, 6.020773], [2.78454, 2.784568, 14.04471], [2.784548, 2.784604, 22.068647], [-0.0, 0.0, -0.0], [8e-06, 3.6e-05, 8.023937], [1.6e-05, 7.2e-05, 16.047874], [2.784508, 2.784536, 8.023937], [2.784516, 2.784572, 16.047874], [4e-06, 1.8e-05, 4.011969], [1.2e-05, 5.4e-05, 12.035906], [2e-05, 9e-05, 20.059843], [2.784504, 2.784518, 4.011969], [2.784512, 2.784554, 12.035906], [2.78452, 2.78459, 20.059843], [2.784513, 6e-06, 2.008736], [2.784521, 4.2e-05, 10.032673], [2.784529, 7.8e-05, 18.05661], [1e-05, 2.784521, 2.008734], [1.8e-05, 2.784557, 10.032671], [2.6e-05, 2.784593, 18.056608], [2.784495, 3e-05, 6.015201], [2.784503, 6.6e-05, 14.039138], [5.568998, 2.784515, 6.015203], [6e-06, 2.784551, 14.03914], [1.4e-05, 2.784587, 22.063077], [1.39121, 1.3934, 24.06989], [1.39121, 1.3934, 32.088591], [1.39121, 1.3934, 40.107292], [4.17571, 1.391298, 24.071113], [4.17571, 1.391298, 32.089814], [4.17571, 1.391298, 40.108515], [4.175688, 1.391199, 0.000611], [1.393334, 4.1779, 24.06989], [1.393334, 4.1779, 32.088591], [1.393334, 4.1779, 40.107292], [4.177834, 4.175798, 24.071113], [4.177834, 4.175798, 32.089814], [4.177834, 4.175798, 40.108515], [4.177812, 4.175699, 0.000611], [0.000712, 0.000267, 26.075177], [0.000712, 0.000267, 34.093878], [0.000712, 0.000267, 42.112579], [2.783832, 2.784767, 26.075177], [2.783832, 2.784767, 34.093878], [2.783832, 2.784767, 42.112579], [1.39121, 1.3934, 28.080464], [1.39121, 1.3934, 36.099165], [1.39121, 1.3934, 44.117866], [4.17571, 1.391298, 28.079241], [4.17571, 1.391298, 36.097942], [4.17571, 1.391298, 44.116643], [1.393334, 4.1779, 28.080464], [1.393334, 4.1779, 36.099165], [1.393334, 4.1779, 44.117866], [4.177834, 4.175798, 28.079241], [4.177834, 4.175798, 36.097942], [4.177834, 4.175798, 44.116643], [5.568332, 5.568931, 22.065826], [5.568332, 5.568931, 30.084527], [5.568332, 5.568931, 38.103228], [5.568332, 5.568931, 46.121929], [2.785212, 2.784431, 30.084527], [2.785212, 2.784431, 38.103228], [2.785212, 2.784431, 46.121929], [2.2e-05, 9.9e-05, 24.070502], [2.2e-05, 9.9e-05, 32.089203], [2.2e-05, 9.9e-05, 40.107904], [2.784522, 2.784599, 24.070502], [2.784522, 2.784599, 32.089203], [2.784522, 2.784599, 40.107904], [2.7845, 2.7845, 0.0], [2.2e-05, 9.9e-05, 28.079852], [2.2e-05, 9.9e-05, 36.098553], [2.2e-05, 9.9e-05, 44.117254], [2.784522, 2.784599, 28.079852], [2.784522, 2.784599, 36.098553], [2.784522, 2.784599, 44.117254], [2.784491, 6.8e-05, 26.075177], [2.784491, 5.569068, 34.093878], [2.784491, 5.569068, 42.112579], [5.3e-05, 2.784568, 26.075177], [5.3e-05, 2.784568, 34.093878], [5.3e-05, 2.784568, 42.112579], [2.784553, 0.00013, 22.065826], [2.784553, 0.00013, 30.084527], [2.784553, 0.00013, 38.103228], [2.784553, 0.00013, 46.121929], [5.568991, 2.78463, 30.084527], [5.568991, 2.78463, 38.103228], [5.568991, 2.78463, 46.121929]]}, "structure_after_relaxing_A": {"symbols": ["O", "O", "O", "O", "O", "O", "O", "O", "O", "O", "O", "O", "O", "O", "O", "O", "O", "O", "O", "O", "O", "O", "O", "O", "O", "O", "O", "O", "O", "O", "O", "O", "O", "Ta", "Ta", "Ta", "Ta", "Ta", "Ta", "Ta", "Ta", "Nb", "Nb", "Nb", "K", "K", "K", "K", "K", "K", "K", "K", "K", "K", "K", "O", "O", "O", "O", "O", "O", "O", "O", "O", "O", "O", "O", "O", "O", "O", "O", "O", "O", "O", "O", "O", "O", "O", "O", "O", "O", "O", "O", "O", "O", "O", "O", "O", "O", "O", "O", "O", "O", "O", "Ta", "Ta", "Ta", "Ta", "Ta", "Ta", "Ta", "Ta", "Ta", "Ta", "Ta", "Ta", "Ta", "K", "K", "K", "K", "K", "K", "K", "K", "K", "K", "K", "K", "K"], "cell": [[5.569, 0.0, 0.0], [0.0, 5.569, 0.0], [2.2e-05, 9.9e-05, 48.126605]], "positions": [[1.391912, 1.392224, 48.12716], [1.391781, 1.392003, 8.023914], [1.391783, 1.391918, 16.047751], [4.177044, 1.39181, 8.023973], [4.177048, 1.391775, 16.047793], [1.39236, 4.177119, 48.127155], [1.391972, 4.177262, 8.023901], [1.391938, 4.177197, 16.047746], [4.177235, 4.177069, 8.023961], [4.177194, 4.177034, 16.047794], [0.000142, 5.568994, 2.007768], [5.7e-05, 4e-05, 10.030915], [-3e-06, -6.7e-05, 18.05432], [2.784412, 2.7845, 2.002423], [2.784484, 2.78454, 10.027102], [2.784402, 2.784435, 18.051059], [1.392072, 1.392142, 4.012199], [1.392032, 1.392155, 12.035935], [1.391955, 1.392106, 20.059595], [4.176836, 1.392103, 4.012128], [4.176912, 1.392073, 12.035877], [4.176951, 1.392086, 20.059408], [1.392131, 4.176914, 4.012206], [1.392112, 4.177035, 12.035935], [1.391986, 4.176805, 20.059571], [4.176875, 4.176853, 4.012124], [4.176992, 4.176953, 12.035876], [4.176996, 4.176747, 20.059375], [5.568942, 1e-05, 6.017206], [5.568967, 6.8e-05, 14.040897], [2.784514, 2.784499, 6.020692], [2.78454, 2.784568, 14.04471], [2.784715, 2.784472, 22.068959], [0.000307, -5e-05, 0.000739], [8e-06, 3.6e-05, 8.023937], [-1.3e-05, -2.1e-05, 16.047559], [2.784508, 2.784536, 8.023937], [2.784485, 2.784479, 16.047803], [-2.1e-05, -2e-06, 4.012294], [1.2e-05, 5.4e-05, 12.035906], [-3.9e-05, -5.9e-05, 20.058853], [2.784468, 2.784498, 4.01162], [2.784512, 2.784554, 12.035906], [2.784501, 2.784448, 20.059963], [2.784618, 3.5e-05, 2.009297], [2.784521, 4.2e-05, 10.032673], [2.784479, -4.5e-05, 18.056493], [-2.5e-05, 2.784538, 2.009296], [1.8e-05, 2.784557, 10.032671], [-1.5e-05, 2.784451, 18.056439], [2.784486, 1.4e-05, 6.015107], [2.784503, 6.6e-05, 14.039138], [5.568979, 2.784511, 6.015104], [5.569006, 2.784551, 14.03914], [0.000117, 2.784506, 22.062675], [1.391469, 1.39276, 24.06983], [1.39121, 1.3934, 32.088591], [1.391539, 1.393047, 40.107577], [4.176123, 1.391278, 24.07039], [4.17571, 1.391298, 32.089814], [4.176083, 1.391572, 40.10837], [4.17639, 1.391305, 0.000921], [1.392977, 4.177734, 24.069854], [1.393334, 4.1779, 32.088591], [1.393054, 4.177561, 40.107576], [4.177638, 4.176216, 24.070414], [4.177834, 4.175798, 32.089814], [4.17754, 4.176084, 40.108373], [4.177608, 4.176179, 0.000927], [0.000534, 7.2e-05, 26.074683], [0.000712, 0.000267, 34.093878], [0.000599, 0.000102, 42.11292], [2.784056, 2.784569, 26.076364], [2.783832, 2.784767, 34.093878], [2.784091, 2.784601, 42.112512], [1.391533, 1.393065, 28.08027], [1.39121, 1.3934, 36.099165], [1.391595, 1.39309, 44.117763], [4.17611, 1.391582, 28.079536], [4.17571, 1.391298, 36.097942], [4.176137, 1.391592, 44.117091], [1.393036, 4.177623, 28.08026], [1.393334, 4.1779, 36.099165], [1.393095, 4.177636, 44.11776], [4.177599, 4.176132, 28.079546], [4.177834, 4.175798, 36.097942], [4.17765, 4.176139, 44.117097], [5.568676, 5.568931, 22.063888], [5.568452, 5.5691, 30.084433], [5.568332, 5.568931, 38.103228], [5.568698, 5.569082, 46.122749], [2.785121, 2.7846, 30.084763], [2.785212, 2.784431, 38.103228], [2.785034, 2.784582, 46.12125], [7.6e-05, -9e-06, 24.069977], [2.2e-05, 9.9e-05, 32.089203], [4.6e-05, 5.1e-05, 40.108017], [2.784537, 2.784499, 24.071583], [2.784522, 2.784599, 32.089203], [2.784559, 2.784552, 40.107864], [2.784864, 2.78445, -0.000506], [6.3e-05, 9.7e-05, 28.079627], [2.2e-05, 9.9e-05, 36.098553], [0.000125, 0.000117, 44.117651], [2.78457, 2.784596, 28.08029], [2.784522, 2.784599, 36.098553], [2.784614, 2.784618, 44.116973], [2.784636, 6e-06, 26.07492], [2.784491, 5.569068, 34.093878], [2.784652, 5.569042, 42.112675], [-3e-06, 2.784504, 26.074874], [5.3e-05, 2.784568, 34.093878], [4.1e-05, 2.784539, 42.112676], [2.784543, -3.9e-05, 22.063336], [2.784503, 0.000147, 30.084468], [2.784553, 0.00013, 38.103228], [2.78461, 0.000175, 46.122349], [5.569052, 2.784649, 30.08447], [5.568991, 2.78463, 38.103228], [5.569105, 2.784676, 46.122351]]}}, "run_times": ["r²SCAN relaxation of a strained layer in the DFT code, 4 runs (20 atoms): 29 to 62 s each on 16 vCPUs (Intel Xeon).", "r²SCAN bands and permittivity of a strained layer in the DFT code, 2 runs (20 atoms): 66 to 93 s each on 16 vCPUs (Intel Xeon).", "r²SCAN, HSE06, dielectric-dependent hybrid and spin–orbit levels of a strained layer in the DFT code, 2 runs (20 atoms): 98 to 166 s each on 16 vCPUs (Intel Xeon).", "r²SCAN relaxation of the superlattice (120 atoms): 156 s on 16 vCPUs (Intel Xeon)."]}